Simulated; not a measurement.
{"property": "how strain changes a hop's barrier", "host": "zinc-blende GaP", "formula": "GaP", "defect": "an interstitial Ge", "symbol": "Ge_i", "method": "Plane-wave PAW DFT, in a supercell of 256 sites with one k-point away from Γ, Gaussian smearing of 0.01 eV and no symmetry, at 0 K and without vibrations, dispersion or spin–orbit coupling. The starts are the lowest form and the highest saddle of the lowest path for long-range travel that a search with elastic bands had found in r²SCAN, without strain and with an older build. r²SCAN relaxed the atoms to 0.005 eV/Å without strain, and to 0.01 at each strain of the series. The saddle, to twice those forces, came from a minimum-mode search that tested its curvature and order once but not its ends, and was mostly followed by relaxations across that mode and our own Newton steps along it. HSE06, PBEsol and DD-r²SCAN each moved the atoms again, without strain. Each method has its own lattice and elastic constants, and its cutoff's middle is 450 eV in r²SCAN, 390 eV in HSE06, 390 eV in PBEsol and 450 eV in DD-r²SCAN. DD-r²SCAN is a dielectric-dependent global hybrid on r²SCAN, whose 10.7% of exact exchange is the inverse of r²SCAN's optical permittivity. Each relaxed cell was searched for lower electronic states. A strained one starts from the unstrained structure and magnetic order, so another form may come lower under strain. Dipoles come from the stress less the perfect supercell's, averaged over the defect's own symmetry.", "known_error": "This kind missed its check against measurements. The main methods missed five measured migration volumes, all small, by 93% of their mean size on average. Only one was in a host with a gap, germanium, where r²SCAN has the right sign but over twice the size. No saddle's anisotropy was checked. A migration volume can depend on the supercell's size, mostly in oxides and Ge. In r²SCAN a larger supercell changed 13 of 77 migration volumes by over 10% and 0.5 Å³, with a median of 19% among those. Ten of them were among the 32 in oxides, and two among the five in Ge.", "definitions": "Strain and stress are positive in tension. The conventional cell's a lies along x and its b in the plane of x and y, and tensors are listed as xx, yy, zz, yz, xz and xy. The elastic dipole is minus the formation energy's slope in the strain, with the atoms' chemical potentials fixed. The relaxation volume is that energy's slope in the pressure, where 1 Å³ is 6.24 meV/GPa. It's the crystal's change of volume at a fixed number of sites. An atom's listed neighbours are only its nearest, and may leave out bonds that are over about a tenth longer. The barrier is the saddle's energy over the lowest form's, which needn't lie beside it, and leaves out the defect's formation. The migration dipole is the saddle's less the mean over the lowest form's orientations, and a positive migration volume means that pressure raises the barrier. Under biaxial strain the crystal is a film on the named plane with a free face, and under uniaxial stress a bar along the named direction with free sides, both by linear elasticity. Slopes are for the printed orientation under each equivalent plane or direction. The series takes at each sign the one that lowers the energy most, as if the defect could turn, and does so for the form and the saddle separately, so it gives the easiest copy of this hop, which needn't be enough for long-range travel. The barrier's slopes hold only while a strain splits the lowest form's orientations by less than kT.", "notes": ["In its lowest form the added Ge has taken a site of P, and the lattice nearby has made room for the P that it ousted.", "Another saddle on the path lay within 0.15 eV of this one, and could become the highest under strain.", "This charge needn't be the stable one at a given Fermi level.", "The series changes the barrier by more than the margin at which the search met another path's top. No such rival was strained, so at the larger strains this needn't be the barrier to travel.", "PBEsol has no value for the saddle, since an atom moved 0.39 Å from r²SCAN's structure."], "host_crystal": {"space_group": "F-43m", "a_b_c_Å": {"r²SCAN": [5.452, 5.452, 5.452], "HSE06": [5.465, 5.465, 5.465], "PBEsol": [5.438, 5.438, 5.438], "DD-r²SCAN": [5.444, 5.444, 5.444]}, "volume_per_atom_Å3": {"r²SCAN": 20.26, "HSE06": 20.4, "PBEsol": 20.1, "DD-r²SCAN": 20.17}, "bulk_modulus_GPa": {"r²SCAN": 88, "HSE06": 88, "PBEsol": 85, "DD-r²SCAN": 91}, "elastic_constants_in_r²SCAN_GPa": {"C11": 142, "C12": 61, "C44": 73}, "band_gap_eV": {"r²SCAN": 1.85, "HSE06": 2.27, "PBEsol": 1.46, "DD-r²SCAN": 2.35}, "gap_under_pressure_meV_per_GPa": {"r²SCAN": -19.1, "HSE06": -20.1, "PBEsol": -21.1, "DD-r²SCAN": -17.8}}, "lowest_form": {"charge": 0, "net_spin_μB": 0, "structure_in_r²SCAN": {"point_group_within_0.04_Å": "1", "in_words": "One Ge has 1 P at 2.35 Å and 3 Ga at 2.37 to 2.46 Å, and lies 0.19 Å from a site of P, which in the perfect crystal has 4 neighbours at a mean 2.36 Å. One P lies between the sites, with 1 P at 2.15 Å, 1 Ga at 2.19 Å and 1 Ge at 2.35 Å. One Ga has 3 P at 2.19 to 2.27 Å, and lies 0.84 Å from a site of Ga, which in the perfect crystal has 4 neighbours at a mean 2.36 Å. The host's other largest moves are P by 0.45 Å and P by 0.41 Å.", "nearest_atoms_Å": ["Ge -0.71 0.91 1.15", "P 0.23 0.55 -0.98", "Ga 0.48 -1.47 -0.16", "P 2.18 1.07 -1.72", "P 2.08 -2.20 1.25", "P -0.95 -2.39 -1.67", "Ga 0.72 2.18 2.55", "Ga -2.19 2.21 -0.24", "Ga -2.02 -0.74 2.40"]}, "Bader_charges_and_volumes_in_r²SCAN": "Ge -0.24 e and 23.2 Å³; P -0.54 e and 20.6 Å³; Ga +0.79 e and 16.1 Å³; the perfect host's Ga +0.92 e and 14.7 Å³; the perfect host's P -0.92 e and 25.8 Å³", "elastic_dipole_eV": {"r²SCAN": [11.6, 21.9, 10.3, -3.5, 2.2, 4.6], "HSE06": [11.2, 21.7, 10.2, -3.5, 2.2, 4.5], "PBEsol": [10.5, 19.4, 9.3, -3.6, 2.0, 4.4], "DD-r²SCAN": [11.8, 22.4, 10.5, -3.5, 2.3, 4.7]}, "relaxation_volume_Å3": {"r²SCAN": 26.6, "HSE06": 26.2, "PBEsol": 24.7, "DD-r²SCAN": 26.3}}, "saddle": {"charge": 0, "net_spin_μB": 0, "structure_in_r²SCAN": {"point_group_within_0.04_Å": "1", "in_words": "One Ge has 4 Ga at 2.36 to 2.42 Å, and lies 0.31 Å from a site of P, which in the perfect crystal has 4 neighbours at a mean 2.36 Å. One P lies between the sites, with 1 P at 2.17 Å, 1 Ga at 2.20 Å and 1 P at 2.49 Å. One Ga has 2 P at 2.20 to 2.24 Å, 1 Ge at 2.42 Å and 1 P at 2.64 Å, and lies 0.97 Å from a site of Ga, which in the perfect crystal has 4 neighbours at a mean 2.36 Å. The host's other largest moves are P by 0.49 Å and P by 0.34 Å.", "nearest_atoms_Å": ["Ge -0.87 0.83 1.13", "P 0.42 0.23 -1.46", "Ga 0.44 -1.05 0.34", "P 2.30 1.04 -2.19", "P 2.23 -2.16 1.11", "Ga -2.17 -0.64 2.43", "Ga 0.75 2.14 2.30", "Ga -2.01 2.14 -0.53", "P -0.69 -1.96 -1.87"]}, "Bader_charges_and_volumes_in_r²SCAN": "Ge -0.37 e and 23.1 Å³; P -0.29 e and 20.7 Å³; Ga +0.59 e and 16.6 Å³", "elastic_dipole_eV": {"r²SCAN": [13.0, 13.1, 18.3, -7.2, -2.6, 0.1], "HSE06": [12.7, 13.1, 17.8, -7.0, -2.4, 0.1], "DD-r²SCAN": [13.2, 13.6, 18.6, -7.4, -2.7, 0.2]}, "relaxation_volume_Å3": {"r²SCAN": 27.1, "HSE06": 26.6, "DD-r²SCAN": 26.7}}, "hop": {"largest_moves_between_its_ends": "Ga by (0.1, 0.8, 1.0) Å", "barrier_eV": {"r²SCAN": 0.91, "HSE06": 0.98, "DD-r²SCAN": 0.98}, "migration_dipole_eV": {"r²SCAN": [-1.6, -1.5, 3.7, -7.2, -2.6, 0.1], "HSE06": [-1.7, -1.2, 3.5, -7.0, -2.4, 0.1], "DD-r²SCAN": [-1.7, -1.4, 3.7, -7.4, -2.7, 0.2]}, "migration_volume_Å3": {"r²SCAN": 0.4, "HSE06": 0.3, "DD-r²SCAN": 0.4}, "slopes_of_the_barrier": {"meV_per_%_of_biaxial_strain": {"(0 0 1)": {"r²SCAN": 62, "HSE06": 59, "DD-r²SCAN": 62}, "(0 1 0)": {"r²SCAN": -34, "HSE06": -28, "DD-r²SCAN": -32}, "(1 0 0)": {"r²SCAN": -36, "HSE06": -37, "DD-r²SCAN": -38}}, "meV_per_%_of_strain_under_uniaxial_stress": {"[1 1 0]": {"r²SCAN": 29, "HSE06": 28, "DD-r²SCAN": 29}, "[1 -1 0]": {"r²SCAN": 32, "HSE06": 30, "DD-r²SCAN": 33}, "[1 0 -1]": {"r²SCAN": -43, "HSE06": -38, "DD-r²SCAN": -43}, "[0 1 1]": {"r²SCAN": 55, "HSE06": 54, "DD-r²SCAN": 56}, "[0 1 -1]": {"r²SCAN": -91, "HSE06": -90, "DD-r²SCAN": -94}, "[1 0 1]": {"r²SCAN": 10, "HSE06": 11, "DD-r²SCAN": 12}}}, "classical_rates_with_an_assumed_prefactor_of_1e13_per_s": {"at_400_°C": {"log10_of_hops_per_s": {"r²SCAN": 6.2, "HSE06": 5.7, "DD-r²SCAN": 5.7}, "factor_at_1_GPa_of_pressure": {"r²SCAN": 0.95, "HSE06": 0.97, "DD-r²SCAN": 0.96}, "range_of_the_methods_in_decades": 0.5}}}, "agreement_of_the_methods": "Each of the defect's volumes and slopes has 3 to 4 methods. Of the 11 that aren't close to zero, they agree on every sign, and their range is a median 5% of the largest size.", "series_in_r²SCAN": {"hydrostatic_pressure": {"volume_change_%": [-1.5, 0.0, 1.5], "pressure_GPa": [1.36, 0.0, -1.27], "lowest_form": {"change_in_formation_energy_meV": [221, 0, -216], "mean_distance_from_Ge_to_its_1_nearest_P_Å": [2.346, 2.354, 2.361]}, "saddle": {"change_in_formation_energy_meV": [224, 0, -220], "mean_distance_from_Ge_to_its_4_nearest_Ga_Å": [2.384, 2.394, 2.404]}, "barrier_eV": [0.917, 0.914, 0.91]}, "biaxial_strain_on_(0 0 1)_unless_another_is_named": {"strain_%": [-2.0, -1.0, 0.0, 1.0, 2.0], "stress_GPa": [-3.24, -1.57, 0.0, 1.46, 2.83], "volume_change_per_unit_strain": 1.15, "lowest_form": {"plane": ["(0 1 0)", "(0 1 0)", null, "(0 0 1)", "(0 0 1)"], "change_in_formation_energy_meV": [58, 31, 0, -247, -492], "mean_distance_from_Ge_to_its_1_nearest_P_Å": [2.329, 2.341, 2.354, 2.356, 2.359]}, "saddle": {"plane": ["(0 0 1)", "(0 0 1)", null, "(1 0 0)", "(1 0 0)"], "change_in_formation_energy_meV": [230, 110, 0, -206, -417], "mean_distance_from_Ge_to_its_4_nearest_Ga_Å": [2.386, 2.39, 2.394, 2.401, 2.409]}, "barrier_eV": [1.086, 0.993, 0.914, 0.954, 0.989]}, "uniaxial_stress_along_[1 1 0]_unless_another_is_named": {"strain_%": [-1.0, 0.0, 1.0], "stress_GPa": [-1.52, 0.0, 1.45], "volume_change_per_unit_strain": 0.56, "lowest_form": {"direction": ["[1 0 -1]", null, "[1 1 0]"], "change_in_formation_energy_meV": [-9, 0, -169], "mean_distance_from_Ge_to_its_1_nearest_P_Å": [2.345, 2.354, 2.361]}, "saddle": {"direction": ["[0 1 1]", null, "[0 1 -1]"], "change_in_formation_energy_meV": [24, 0, -173], "mean_distance_from_Ge_to_its_4_nearest_Ga_Å": [2.391, 2.394, 2.397]}, "barrier_eV": [0.947, 0.914, 0.909]}}, "run_times": ["r²SCAN relaxation and search for lower states of the perfect supercell, in the DFT code (256 atoms): 176 s on 32 vCPUs (AMD EPYC).", "r²SCAN relaxation and search for lower states, in the DFT code (257 atoms): 276 s on 32 vCPUs (Intel Xeon).", "r²SCAN relaxations and searches for lower states under strain of the perfect supercell, in the DFT code, 8 runs (256 atoms): 302 to 649 s each on 32 vCPUs (AMD EPYC).", "r²SCAN relaxations and searches for lower states under strain, in the DFT code (257 atoms): 2,259 s on 32 vCPUs (Intel Xeon).", "r²SCAN saddle search and search for lower states, in the DFT code (257 atoms): 1,960 s on 32 vCPUs (AMD EPYC).", "r²SCAN saddle searches and searches for lower states under strain, in the DFT code (257 atoms): 2,921 s on 32 vCPUs (AMD EPYC).", "HSE06 relaxation and search for lower states of the perfect supercell, in the DFT code (256 atoms): 56 s on one H200.", "HSE06 relaxation and search for lower states, in the DFT code (257 atoms): 76 s on one H100.", "HSE06 saddle search and search for lower states, in the DFT code (257 atoms): 227 s on one H100.", "PBEsol relaxation and search for lower states of the perfect supercell, in the DFT code (256 atoms): 196 s on 16 vCPUs (AMD EPYC).", "PBEsol relaxation and search for lower states, in the DFT code (257 atoms): 541 s on 16 vCPUs (Intel Xeon).", "PBEsol saddle search and search for lower states, in the DFT code (257 atoms): 2,239 s on 16 vCPUs (Intel Xeon).", "DD-r²SCAN relaxation and search for lower states of the perfect supercell, in the DFT code (256 atoms): 72 s on one H100.", "DD-r²SCAN relaxation and search for lower states, in the DFT code (257 atoms): 80 s on one H100.", "DD-r²SCAN saddle search and search for lower states, in the DFT code (257 atoms): 133 s on one H100."]}